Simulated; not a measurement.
{"material": "amorphous SiO₂/largely crystalline HfO₂ with an oxide layer of 50% Nb and 50% Sc, at 10.9×10¹⁴ cations/cm²", "family": "thinner and thicker dipole layers between amorphous silica and largely crystalline hafnia", "design": {"dopant": "Nb", "codopant": "Sc", "share": 50, "cations": 12}, "added_cations_1e14_per_cm2": {"Nb": 5.44, "Sc": 5.44}, "method": "Learned potentials made this structure. NEP89 quenched the two films, and PET-MAD relaxed them, and then, with every mass set to 25 u, melted the middle of the stack at 5000 K, held it at 3200 K for 4.5 ps, cooled it to 1400 K in 9 ps and then to 100 K, and relaxed it. r²SCAN at 500 eV (PAW, Γ point, dipole correction) then relaxed it for up to 12 steps, towards 0.12 eV/Å. Atoms tagged 0 stayed where the potentials put them, and those tagged 2 moved as one body. The undoped stacks' and crystalline oxides' values were calculated beforehand in the DFT code, with the same PAW files. A threshold shift is the vacuum step of a blank, which is the same stack with a layer of HfO₂, less this stack's. The blank's layer has as many cations as this one. What HSE06 adds to the blank is taken from a blank with eight. No cell was tested for whether bonds still join the silica to the hafnia.", "check_against_measurements": "At this dose the method failed its check. With La, Al and Y, mean shifts from the blank were 0.37 V off, where predicting no shift gives 0.29, though the three came out in the measured order. From the stack with no layer, which wasn't the check's zero, they were 0.20 V off. The measured values were interpolated or scaled from other doses, and the other elements and quantities are unchecked at this one. No measured shift was compared for Nb. Measured with Sc alone, in other stacks: −0.05 V for a whole film of its oxide, with fixed charge taken out (Adachi et al., ECS Transactions 11(4), 157, 2007).", "limits": "There is no silicon channel, gate metal or fixed charge, and the layer was put at the interface by hand. The potentials have no explicit long-range electrostatics. PET-MAD's energies favour large dipoles more than r²SCAN's do, so it probably exaggerates differences between layers. The slab's free faces can set its gap. The melt's height is fixed by an assumed volume for each oxide, which the added thickness mostly repeats.", "note": "This is one small glass. Its step scatters from glass to glass by 0.6 to 1.2 V, depending on the layer, so only the mean of many is a prediction. A state's shares are as the DFT code divides it among the atoms, and another division would give other shares.", "zero_of_the_shifts": "The blank only adds HfO₂ to HfO₂, which should shift nothing, yet its vacuum step lies 0.41 ± 0.05 V from that of the stack with no layer, for an unknown cause. So the zero of these shifts is unsure by about that much, and those from the blank were mostly more negative than the measured ones. This layer's mean shift is negative from the blank and positive from the stack with no layer, so the calculation doesn't show which way it moves a threshold.", "threshold_shift_of_all_cells_V": {"mean": -0.199, "standard_error": 0.065, "cells": 128, "mean_from_the_stack_with_no_layer": 0.211}, "r2SCAN": {"vacuum_step_hafnia_less_silica_eV": -1.163, "slab_gap_eV": 3.307, "highest_filled_state_shares": {"Si": 0.0, "O": 0.95, "Hf": 0.04, "Sc": 0.0, "Nb": 0.01}, "lowest_empty_state_shares": {"Si": 0.0, "O": 0.3, "Hf": 0.04, "Sc": 0.01, "Nb": 0.65}, "threshold_shift_V": -0.1, "largest_force_left_eV_per_angstrom": 0.191, "dopants": {"Nb": {"effective_coordination_number": 4.66, "oxygen_bond_angstrom": 1.925, "share_of_its_oxygens_on_Si": 0.23, "share_of_its_oxygens_on_Hf": 0.42}, "Sc": {"effective_coordination_number": 5.02, "oxygen_bond_angstrom": 2.107, "share_of_its_oxygens_on_Si": 0.62, "share_of_its_oxygens_on_Hf": 0.17}}, "Si_O_Si_bridges": 38, "oxygens_on_one_Si": 20, "O_O_bonds": 0}, "structure_from_the_learned_potentials": {"cell_angstrom": [10.5, 10.5, 31.0], "elements": "Si Si O O Si O Si O Si Si O O O O O O Si O O Si O O Si O O O O O Si O O O O Si O O Si Si O O Si O Si Si O O Si Si O O O O O O Si O O O O O O O Si O O Si O Si Si O O Si O O O Hf Hf O Hf Hf O Hf Hf O O O O O O Hf O O O O O O O O O Hf Hf O O O Hf Hf O O O Hf O O O O Hf O Hf O O Hf Hf O Hf Hf Hf Hf O O O O O Hf O Hf O O O O O Hf O O O Hf O Sc O O Sc O O O O Sc O O Sc O O O Nb O Nb O O Nb O Sc Nb Nb O O Nb O O O O Sc O O", "tags": "101011110001111000100001101100000001100111100011101010011100011000010001112212221112122122111221222121121112122221211122121121211122221121211122111111111111111111111111111111111111", "positions_angstrom": [[10.34, 3.709, 12.26], [3.743, 7.962, 6.412], [0.715, 4.93, 12.936], [6.683, 7.696, 8.307], [8.163, 5.932, 15.692], [1.193, 7.65, 9.854], [5.051, 1.063, 15.324], [2.722, 5.626, 9.48], [7.82, 4.75, 7.465], [2.595, 2.684, 7.742], [5.491, 1.182, 6.578], [9.096, 6.178, 14.34], [3.682, 5.768, 12.498], [4.241, 0.903, 13.892], [6.155, 9.648, 10.405], [7.615, 5.301, 8.984], [2.109, 6.927, 8.722], [10.08, 1.79, 8.578], [6.344, 6.927, 10.733], [6.416, 6.373, 9.192], [4.412, 10.348, 8.54], [3.906, 3.559, 8.061], [4.159, 0.345, 7.004], [2.122, 2.193, 17.989], [4.402, 8.393, 11.93], [9.396, 4.462, 7.302], [4.612, 3.175, 12.834], [4.524, 1.064, 11.07], [6.806, 7.455, 6.695], [1.114, 6.364, 7.59], [6.284, 1.548, 9.075], [2.072, 2.208, 9.178], [2.573, 7.153, 5.56], [4.028, 4.717, 9.182], [5.128, 5.672, 8.529], [0.161, 3.394, 10.682], [10.011, 7.924, 9.862], [6.64, 1.864, 7.51], [7.368, 5.939, 6.44], [8.763, 4.13, 12.464], [0.228, 10.083, 11.693], [7.397, 4.488, 15.494], [3.295, 1.002, 18.061], [9.496, 8.738, 6.767], [3.752, 9.564, 6.112], [1.523, 3.654, 7.068], [4.919, 1.595, 12.561], [0.598, 2.062, 9.838], [4.681, 4.247, 10.571], [0.493, 5.216, 5.372], [6.167, 10.353, 15.212], [6.892, 3.44, 7.232], [9.681, 10.299, 12.92], [9.544, 8.254, 8.328], [1.056, 6.641, 5.998], [9.267, 6.822, 10.783], [9.842, 9.352, 10.56], [0.763, 0.881, 10.907], [3.296, 7.754, 7.976], [2.926, 1.389, 6.851], [8.011, 1.134, 7.112], [9.172, 5.882, 16.988], [4.785, 4.668, 12.159], [10.473, 7.84, 5.815], [5.292, 7.533, 6.08], [9.605, 1.288, 7.084], [10.063, 10.273, 6.702], [5.334, 0.406, 9.79], [0.107, 3.94, 6.364], [7.954, 8.522, 6.225], [10.096, 2.412, 5.976], [5.941, 8.42, 11.474], [0.532, 2.208, 21.927], [6.07, 7.471, 20.104], [1.875, 4.037, 23.811], [8.594, 0.536, 25.193], [7.024, 9.18, 19.547], [4.593, 7.542, 23.617], [3.348, 0.538, 25.202], [6.008, 2.288, 24.092], [0.258, 2.394, 13.107], [1.798, 5.778, 20.399], [1.916, 2.4, 20.267], [9.845, 4.04, 23.606], [3.232, 2.39, 21.757], [9.844, 0.539, 23.61], [4.644, 2.292, 25.569], [6.226, 0.427, 20.168], [4.593, 0.542, 23.614], [0.761, 5.788, 24.092], [8.502, 5.856, 21.604], [6.758, 2.441, 18.104], [0.039, 3.728, 15.385], [9.842, 7.539, 23.607], [1.874, 7.54, 23.812], [5.778, 2.318, 21.924], [9.892, 2.291, 25.567], [7.452, 9.289, 25.616], [7.451, 5.784, 25.621], [7.159, 5.677, 20.004], [6.008, 9.288, 24.094], [0.303, 7.616, 16.204], [3.034, 4.191, 19.748], [2.201, 2.288, 25.628], [9.58, 7.587, 21.417], [9.708, 0.566, 21.497], [5.801, 5.765, 21.941], [2.202, 9.289, 25.627], [2.846, 10.126, 21.154], [3.346, 7.538, 25.204], [7.123, 0.538, 23.801], [4.594, 4.046, 23.617], [1.873, 0.538, 23.814], [3.898, 1.463, 19.513], [0.761, 2.288, 24.096], [8.666, 7.225, 19.344], [7.088, 2.364, 20.189], [5.392, 9.27, 21.967], [9.893, 9.284, 25.567], [8.597, 7.535, 25.193], [9.618, 4.015, 21.502], [7.45, 2.286, 25.616], [4.592, 0.644, 21.428], [4.614, 7.422, 21.52], [0.76, 9.288, 24.095], [7.105, 8.986, 16.35], [7.124, 4.038, 23.802], [0.582, 7.476, 20.031], [0.473, 9.286, 21.848], [0.333, 9.1, 18.33], [7.12, 7.536, 23.809], [3.346, 4.038, 25.203], [9.892, 5.786, 25.564], [8.596, 4.036, 25.192], [0.506, 5.792, 21.973], [4.144, 0.939, 16.678], [4.643, 5.789, 25.578], [5.832, 4.044, 20.08], [2.2, 5.789, 25.623], [4.423, 4.06, 21.486], [0.802, 0.369, 15.128], [8.485, 2.235, 21.766], [4.645, 9.291, 25.573], [6.006, 5.786, 24.1], [7.076, 7.106, 15.815], [7.782, 10.33, 13.562], [2.703, 10.015, 18.424], [1.47, 7.264, 13.985], [7.126, 3.227, 13.753], [9.836, 1.531, 16.989], [6.546, 1.449, 12.744], [8.709, 0.991, 19.626], [0.622, 4.0, 20.138], [2.703, 7.515, 12.332], [8.713, 9.366, 15.095], [7.086, 8.501, 12.627], [8.087, 6.14, 12.254], [1.272, 5.879, 18.271], [4.354, 4.066, 17.183], [8.365, 9.584, 17.899], [10.26, 1.955, 14.904], [6.337, 4.996, 12.662], [0.702, 5.706, 14.714], [5.93, 9.042, 17.926], [5.831, 2.5, 15.348], [10.337, 7.103, 17.942], [6.757, 5.303, 18.002], [2.464, 4.222, 17.52], [6.179, 3.821, 17.065], [1.823, 9.204, 19.944], [0.656, 0.632, 19.861], [8.486, 9.297, 21.187], [9.821, 0.302, 18.268], [8.447, 1.777, 14.475], [8.374, 3.98, 19.908], [3.042, 7.684, 20.155], [3.284, 5.764, 21.77], [0.203, 9.119, 14.488], [1.361, 9.184, 12.405], [2.084, 5.183, 15.759]]}, "structure_after_r2SCAN": {"cell_angstrom": [10.5, 10.5, 31.0], "elements": "Si Si O O Si O Si O Si Si O O O O O O Si O O Si O O Si O O O O O Si O O O O Si O O Si Si O O Si O Si Si O O Si Si O O O O O O Si O O O O O O O Si O O Si O Si Si O O Si O O O Hf Hf O Hf Hf O Hf Hf O O O O O O Hf O O O O O O O O O Hf Hf O O O Hf Hf O O O Hf O O O O Hf O Hf O O Hf Hf O Hf Hf Hf Hf O O O O O Hf O Hf O O O O O Hf O O O Hf O Sc O O Sc O O O O Sc O O Sc O O O Nb O Nb O O Nb O Sc Nb Nb O O Nb O O O O Sc O O", "tags": "101011110001111000100001101100000001100111100011101010011100011000010001112212221112122122111221222121121112122221211122121121211122221121211122111111111111111111111111111111111111", "positions_angstrom": [[10.272, 3.702, 12.159], [3.743, 7.962, 6.412], [0.561, 4.952, 12.833], [6.683, 7.696, 8.307], [7.965, 5.765, 15.443], [1.206, 7.657, 9.862], [4.923, 0.912, 15.094], [2.727, 5.635, 9.484], [7.82, 4.75, 7.465], [2.595, 2.684, 7.742], [5.491, 1.182, 6.578], [8.901, 6.018, 14.102], [3.615, 5.775, 12.404], [4.097, 0.795, 13.683], [6.181, 9.67, 10.359], [7.615, 5.301, 8.984], [2.109, 6.927, 8.722], [10.08, 1.79, 8.578], [6.363, 6.934, 10.725], [6.416, 6.373, 9.192], [4.412, 10.348, 8.54], [3.906, 3.559, 8.061], [4.159, 0.345, 7.004], [1.888, 1.855, 17.683], [4.363, 8.394, 11.749], [9.396, 4.462, 7.302], [4.458, 3.145, 12.763], [4.424, 1.067, 10.95], [6.806, 7.455, 6.695], [1.114, 6.364, 7.59], [6.284, 1.548, 9.075], [2.072, 2.208, 9.178], [2.573, 7.153, 5.56], [4.028, 4.717, 9.182], [5.128, 5.672, 8.529], [0.16, 3.436, 10.599], [10.007, 7.924, 9.857], [6.64, 1.864, 7.51], [7.368, 5.939, 6.44], [8.666, 4.007, 12.276], [0.215, 10.108, 11.63], [7.19, 4.334, 15.285], [3.096, 0.721, 17.742], [9.496, 8.738, 6.767], [3.752, 9.564, 6.112], [1.523, 3.654, 7.068], [4.802, 1.584, 12.437], [0.597, 2.086, 9.811], [4.675, 4.213, 10.544], [0.493, 5.216, 5.372], [6.073, 10.25, 14.976], [6.892, 3.44, 7.232], [9.678, 10.308, 12.867], [9.544, 8.254, 8.328], [1.056, 6.641, 5.998], [9.28, 6.812, 10.757], [9.82, 9.365, 10.518], [0.729, 0.923, 10.889], [3.296, 7.754, 7.976], [2.926, 1.389, 6.851], [8.011, 1.134, 7.112], [9.015, 5.649, 16.694], [4.703, 4.644, 12.126], [10.473, 7.84, 5.815], [5.292, 7.533, 6.08], [9.605, 1.288, 7.084], [10.063, 10.273, 6.702], [5.33, 0.409, 9.762], [0.107, 3.94, 6.364], [7.954, 8.522, 6.225], [10.096, 2.412, 5.976], [5.932, 8.445, 11.416], [0.355, 1.934, 21.546], [5.878, 7.194, 19.718], [1.697, 3.768, 23.428], [8.417, 0.266, 24.81], [6.762, 8.96, 19.283], [4.415, 7.272, 23.234], [3.17, 0.269, 24.819], [5.831, 2.018, 23.709], [0.204, 2.427, 13.049], [1.648, 5.482, 20.025], [1.734, 2.138, 19.902], [9.668, 3.771, 23.224], [3.045, 2.088, 21.416], [9.666, 0.269, 23.228], [4.466, 2.022, 25.186], [6.033, 0.222, 19.824], [4.416, 0.272, 23.232], [0.584, 5.519, 23.71], [8.316, 5.581, 21.275], [6.534, 2.219, 17.775], [0.441, 3.388, 15.614], [9.665, 7.27, 23.224], [1.696, 7.27, 23.429], [5.595, 2.07, 21.56], [9.714, 2.021, 25.184], [7.274, 9.02, 25.233], [7.273, 5.514, 25.238], [6.954, 5.402, 19.661], [5.831, 9.019, 23.712], [0.108, 7.382, 15.858], [2.85, 3.88, 19.459], [2.023, 2.019, 25.245], [9.409, 7.294, 21.069], [9.528, 0.301, 21.137], [5.614, 5.506, 21.56], [2.024, 9.019, 25.244], [2.721, 9.767, 20.824], [3.168, 7.269, 24.821], [6.946, 0.268, 23.418], [4.416, 3.776, 23.234], [1.696, 0.269, 23.431], [3.701, 1.174, 19.188], [0.583, 2.018, 23.713], [8.561, 6.875, 19.026], [6.907, 2.121, 19.832], [5.286, 8.996, 21.553], [9.715, 9.015, 25.184], [8.42, 7.265, 24.81], [9.436, 3.752, 21.122], [7.272, 2.016, 25.233], [4.407, 0.39, 21.073], [4.427, 7.153, 21.135], [0.582, 9.018, 23.712], [6.947, 8.833, 16.097], [6.946, 3.769, 23.419], [0.428, 7.201, 19.688], [0.308, 9.009, 21.483], [0.17, 8.807, 17.964], [6.942, 7.266, 23.426], [3.168, 3.768, 24.82], [9.715, 5.516, 25.181], [8.419, 3.766, 24.809], [0.338, 5.517, 21.588], [3.977, 0.703, 16.39], [4.466, 5.519, 25.196], [5.635, 3.78, 19.717], [2.023, 5.519, 25.24], [4.22, 3.778, 21.119], [0.814, 0.264, 15.045], [8.308, 1.981, 21.411], [4.468, 9.021, 25.19], [5.829, 5.516, 23.717], [6.914, 6.966, 15.558], [7.737, 10.367, 13.465], [2.529, 9.717, 18.082], [1.416, 7.311, 13.748], [7.089, 3.136, 13.582], [9.533, 1.286, 16.724], [6.432, 1.41, 12.6], [8.536, 0.743, 19.29], [0.425, 3.725, 19.747], [2.663, 7.532, 12.096], [8.648, 9.329, 14.984], [7.011, 8.582, 12.601], [8.035, 6.001, 12.139], [1.058, 5.604, 17.906], [4.044, 3.739, 16.861], [8.185, 9.246, 17.698], [10.302, 1.825, 14.825], [6.257, 4.943, 12.597], [0.68, 5.841, 14.552], [5.72, 8.914, 17.621], [5.694, 2.345, 15.123], [10.134, 6.853, 17.693], [6.499, 5.14, 17.681], [2.06, 3.902, 16.954], [5.882, 3.619, 16.804], [1.663, 8.907, 19.599], [0.48, 0.316, 19.517], [8.327, 9.016, 20.808], [9.632, 0.016, 17.951], [8.45, 1.797, 14.316], [8.188, 3.731, 19.537], [2.878, 7.374, 19.744], [3.105, 5.508, 21.419], [0.127, 9.055, 14.34], [1.37, 9.22, 12.291], [2.124, 5.267, 15.43]]}, "run_times": ["melt and quench of 2 cells with the learned potential PET-MAD, 64 runs (180 atoms): 2,268 to 5,567 s each on 4 vCPUs (AMD EPYC, Intel Xeon).", "r²SCAN relaxation, 128 runs (180 atoms): 93 to 1,139 s each on 16 vCPUs (AMD EPYC, Intel Xeon).", "HSE06 single point, 4 runs (180 atoms): 490 to 1,133 s each on 16 vCPUs (AMD EPYC, Intel Xeon)."]}